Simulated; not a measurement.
{"formula": "SrSm2Al2O7", "space_group": "I4/mmm", "property": "elastic stiffness", "method": {"name": "r²SCAN, from the stresses under strains of about 1% with the atoms relaxed, at 0 K", "program": "our DFT code", "known_error": "In our tests of r²SCAN on semiconductors and insulators without moments, the bulk modulus was typically 6% from the measured one (167 crystals), and the shear modulus 4%, mostly too high (57)."}, "notes": ["The constants are the independent ones, in Voigt's notation, with x along a and y in the plane of a and b.", "The first three moduli are a polycrystal's, as Hill's means of Reuss's and Voigt's bounds, and they give the sound speeds and the Debye temperature. The hydrostatic bulk modulus is a single crystal's, in the limit of zero pressure. The minimum conductivity is Cahill's estimate of what vibrations alone would carry in the same solid fully disordered, at high temperature, and isn't the crystal's.", "An elastically stable crystal can still have unstable vibrations.", "With 4f held in the core, any softening from those electrons' order or their response to a strain is left out. In our tests on 19 such crystals of trivalent lanthanides, eight of them elements, the bulk modulus was typically 4% from the measured one.", "The remaining notes are on the crystal's structure and ground state.", "Sm is calculated as trivalent, with its 4f electrons held in the core, so their moment and levels are left out. Its PAW file is pslibrary's, regenerated with an added f projector that was set by agreement with VASP.", "Sm's empty 4f level may really lie below the conduction band, and narrow the gap.", "The gap in r²SCAN is usually too narrow, unless a real 4f level lies inside it."], "values": {"bulk_modulus_GPa": 189, "shear_modulus_GPa": 114, "young_modulus_GPa": 285, "poisson_ratio": 0.25, "elastically_stable": true, "elastic_constants_GPa": {"C11": 319, "C12": 108, "C13": 140, "C33": 285, "C44": 133, "C66": 143}, "density_g_per_cm3": 6.71, "hydrostatic_bulk_modulus_GPa": 189, "bulk_modulus_bounds_GPa": [189, 189], "shear_modulus_bounds_GPa": [111, 117], "universal_anisotropy_index": 0.31, "bulk_over_shear_modulus": 1.65, "young_moduli_along_x_y_z_GPa": [244, 244, 193], "linear_compressibilities_along_x_y_z_per_TPa": [1.76, 1.76, 1.79], "longitudinal_sound_speed_km_per_s": 7.12, "transverse_sound_speed_km_per_s": 4.12, "mean_sound_speed_km_per_s": 4.57, "debye_temperature_K": 605, "minimum_lattice_thermal_conductivity_W_per_m_K": 1.7}, "measured": ["Measured on SrSm2Al2O7 (alloy, I4/mmm): Debye temperature 598 K (94.8% dense, from elastic constants, from ultrasonic sound velocities).", "Measured: Poisson's ratio 0.223 (polycrystal, sound velocity).", "Measured: Young's modulus 252.3 GPa (polycrystal, 94.8% dense, sound velocity).", "Measured: bulk modulus 159.8 GPa (polycrystal, sound velocity).", "Measured: mean speed of sound 4.687 km/s (polycrystal, 94.8% dense, ultrasonic).", "Measured: shear modulus 109.1 GPa (polycrystal, sound velocity)."], "structure": {"cell": {"a": 3.71, "c": 19.926}, "sites": [["Sr", "2a", 0, 0, 0], ["Sm", "4e", 0, 0, 0.1811], ["Al", "4e", 0, 0, 0.4065], ["O", "2b", 0, 0, 0.5], ["O", "4e", 0, 0, 0.2973], ["O", "8g", 0, 0.5, 0.103]], "relaxed_in": "r²SCAN", "starting_structure": "a calculated one from the Open Quantum Materials Database"}, "ground_state": {"method": "r²SCAN", "program": "our DFT code", "energy_above_hull_meV_per_atom": 0, "magnetic_order_without_4f_moments": "none"}, "run_times": {"this_property": ["Our DFT code, r²SCAN relaxation in a fixed cell for the elastic constants, 2 runs (12 atoms, 128 k-points, 6 steps): 8 to 13 s each on 16 vCPUs (AMD EPYC).", "Our DFT code, r²SCAN relaxation in a fixed cell for the elastic constants, 2 runs (12 atoms, 128 k-points, 5 steps): 24 to 25 s each on 4 vCPUs (AMD EPYC).", "Together these used 8.9 vCPU-minutes."]}}